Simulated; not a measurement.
{"material": "amorphous B₆₄Si₁₉Al₁₇ oxynitride with 50% N", "nominal_atomic_percent": {"Al": 7.47, "B": 28.12, "N": 28.03, "O": 28.03, "Si": 8.35}, "how_its_cells_were_made": "The learned potential PET-MAD-S 1.6 cooled 6 melts of about 99 atoms (starting temperature 3200 to 4200 K) at 88 to 120 K/ps, with its pressure corrected to DFT's, to 45% of their starting temperature, and then to 300 K in a few ps. VASP, in r²SCAN+rVV10 without spin, then relaxed each glass's atoms and volume at 0 K. Springs kept the hot anions from pairing. So fast a quench leaves more disorder than a real glass has, and the composition may really crystallise or unmix.", "cell": "Number 4 of 6. One cell's values scatter about the glass's.", "atoms_in_the_cell": {"Al": 8, "B": 28, "N": 28, "O": 28, "Si": 8}, "structure": {"method": "A learned potential's quench, last relaxed in r²SCAN+rVV10 by our DFT code.", "cubic_cell_side_angstrom": 10.302, "positions_angstrom": {"Al": [[2.43, 9.84, 4.45], [6.41, 3.5, 4.2], [5.64, 8.71, 8.67], [4.24, 7.01, 5.36], [1.61, 4.64, 2.18], [1.23, 8.05, 2.39], [5.49, 6.19, 2.54], [8.32, 5.41, 5.68]], "B": [[7.59, 1.4, 5.98], [5.47, 5.16, 7.07], [2.47, 9.67, 0.48], [3.01, 6.77, 3.61], [3.73, 7.59, 0.47], [1.45, 7.11, 7.14], [2.18, 1.36, 9.46], [0.58, 4.74, 7.02], [3.05, 5.23, 7.38], [5.62, 2.7, 6.65], [0.51, 9.17, 6.41], [9.18, 0.52, 7.33], [4.5, 3.81, 8.59], [0.69, 0.71, 2.74], [9.55, 6.38, 9.17], [1.45, 7.55, 9.72], [3.34, 8.3, 8.38], [6.97, 7.51, 4.49], [1.3, 0.87, 7.14], [6.44, 1.39, 2.29], [4.12, 2.05, 5.08], [3.74, 4.31, 4.03], [10.21, 6.21, 1.11], [8.36, 2.04, 10.17], [6.73, 7.18, 6.39], [2.4, 2.3, 3.5], [10.25, 2.64, 8.3], [3.22, 3.61, 0.13]], "N": [[5.51, 1.78, 1.26], [5.88, 7.71, 5.36], [2.28, 8.16, 0.57], [4.7, 1.58, 6.38], [5.53, 3.78, 7.57], [3.14, 1.36, 4.32], [4.65, 3.4, 4.72], [2.54, 3.75, 3.5], [10.28, 1.41, 7.56], [4.24, 5.9, 6.9], [4.66, 3.74, 9.98], [9.5, 9.47, 7.0], [2.36, 1.23, 8.01], [4.12, 5.78, 3.88], [1.7, 5.68, 7.02], [4.13, 9.26, 7.69], [7.1, 0.13, 2.3], [6.1, 9.68, 10.09], [7.63, 3.17, 0.37], [7.02, 7.19, 3.09], [0.31, 6.75, 10.04], [1.98, 7.79, 8.38], [8.11, 7.27, 5.62], [10.17, 4.76, 1.31], [9.96, 7.1, 2.17], [1.45, 10.17, 6.1], [3.04, 8.0, 4.36], [1.34, 9.76, 2.93]], "O": [[8.67, 5.37, 9.48], [3.71, 10.11, 0.83], [6.84, 2.57, 5.86], [3.2, 4.13, 8.18], [6.92, 2.27, 3.16], [9.33, 7.01, 7.99], [5.89, 4.56, 1.96], [4.51, 7.13, 1.4], [7.51, 4.75, 4.39], [7.88, 1.02, 7.27], [9.62, 0.98, 2.73], [1.99, 6.41, 2.74], [4.21, 7.68, 9.41], [2.64, 4.6, 0.78], [8.85, 8.96, 3.58], [6.7, 5.77, 6.84], [9.8, 4.81, 6.24], [1.38, 1.91, 2.65], [0.6, 3.76, 8.01], [8.38, 0.71, 10.23], [8.24, 8.47, 0.92], [4.7, 1.22, 8.99], [2.53, 2.4, 10.23], [7.0, 8.11, 7.66], [8.09, 0.71, 4.94], [0.76, 7.81, 6.2], [1.64, 0.2, 10.09], [9.56, 2.72, 9.57]], "Si": [[8.6, 8.07, 7.05], [5.92, 3.41, 0.82], [8.4, 0.2, 3.43], [7.46, 9.86, 0.73], [8.48, 7.83, 2.45], [4.97, 0.6, 0.16], [9.06, 4.17, 0.21], [3.95, 0.69, 7.63]]}}, "density": {"method": "The volume that VASP's r²SCAN+rVV10 gave after the learned potential's quench.", "known_error": "It was 4% from the measured density (root mean square) in 45 oxide glasses and dense films.", "g_per_cm3": 2.4}, "thermal_conductivity": {"method": "Calculated by the harmonic theory of Allen and Feldman, in r²SCAN+rVV10 without spin, by our plane-wave PAW DFT code. That relaxed the cell's atoms again at its volume, to 0.003 eV/Å, and found its force constants by perturbation theory, at 500 eV and Γ. They were interpolated to 4×4×4 wavevectors, with the long-ranged forces of the Born charges. A mode's diffusivity sums its couplings to the others by the heat flux, and we gave that sum's delta function a Gaussian's standard deviation of 2.1 meV, which is four spacings of the lower half of the modes. The modes have Bose–Einstein statistics, and the structure is frozen at every temperature. Anharmonicity, the long free paths of sound waves, any electrons' heat and a film's interfaces are left out.", "known_error": "It usually reads low, and it failed its check on films. For about 55 bulk oxide glasses at room temperature, it gave a median 0.8 of the measured value, and 0.65 to 1.1 for eight in ten. About a quarter of those were measured as diffusivities, which we multiplied by our own heat capacities. For 19 oxide and nitride films the median was 0.8 too, but that range was 0.5 to 1.6, and it predicted the changes between one laboratory's films no better than assuming none. In–Zn and In–Ga–Zn oxides read 0.45 to 0.75, and no oxide of Hf or Zr could be checked. Other temperatures are nearly unchecked, and the cold values can be much lower still, as Si₃N₄'s was at 100 K.", "at_300_k_w_per_m_k": 1.01, "along_x_y_and_z_at_300_k_w_per_m_k": [1.07, 1.17, 0.795], "by_temperature_w_per_m_k": {"100 K": 0.395, "150 K": 0.608, "200 K": 0.776, "250 K": 0.907, "300 K": 1.01, "400 K": 1.16, "500 K": 1.27, "600 K": 1.34}}, "dielectric_response": {"method": "Perturbation theory in r²SCAN+rVV10 by our DFT code, on a shifted 2×2×2 mesh, with the ions' part from the harmonic modes at Γ. One soft mode can dominate that part in a cell.", "known_error": "These weren't themselves checked against measurements. In 356 oxide cells both constants were a median 2% above those of a method in VASP, whose static constant erred by about 25% against measured oxides. That one was 1.6 to 1.8 times too high for five of nine films with much La or Zr, and only 0.4 to 0.6 of the four highest measured constants, those of Nb₂O₅, SrTa₂O₆, LaLuO₃ and a bismuth borate.", "electronic_dielectric_constant": 3.04, "static_dielectric_constant": 6.18, "mean_born_charges_e": {"Al": 2.79, "B": 2.1, "N": -2.05, "O": -1.79, "Si": 3.31}}, "run_times": ["r²SCAN+rVV10 relaxation, perturbation theory with a field and Allen–Feldman sums in our DFT code (100 atoms): 339 s on 16 vCPUs (AMD EPYC)."]}